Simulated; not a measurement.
{"formula": "BaV2SiO8", "space_group": "P-3", "property": "relaxed structure and formation energy", "method": {"name": "r²SCAN", "program": "dft", "known_error": "On oxides and halides in our tests, it missed measured formation enthalpies by 0.07 eV per atom and volumes by 1% on average. Its competing phases and elements may have used any of our builds. Put on one zero, their energies agreed within 0.13 meV per atom in nine of ten, but about one magnetic run in fifty ended in another state."}, "notes": ["A learned potential took the relaxation's first steps, and DFT finished it. No distortion of lower symmetry was looked for, except any that an order of spins or orbitals brings, so the crystal may be unstable against one.", "The hull is built from a list of measured and predicted phases of these elements, in the same method. Most of those were relaxed by a learned potential and then loosely by DFT, which in a few left the potential's cell as it was.", "In our tests the cohesive energies of 22 transition metals missed by 0.4 eV per atom on average, and a compound carries its elements' errors in proportion.", "A label such as O1 counts that element's sites, in the structure's order.", "The formation energy is relative to bcc Ba, bcc V, diamond Si and O₂ molecules.", "Our list of phases has no other structure of this formula, so none was compared.", "In our tests on thirteen oxides of pentavalent V, the gap in r²SCAN was from 13% narrower than the measured one to 30% wider, and more often wider."], "structure": {"cell": {"a": 5.181, "c": 7.133}, "sites": [["Ba", "1a", 0, 0, 0], ["V", "2d", "1/3", "2/3", 0.285], ["Si", "1b", 0, 0, 0.5], ["O", "2d", "1/3", "2/3", 0.0532], ["O", "6g", 0.0841, 0.3065, 0.3522]], "relaxed_in": "r²SCAN", "before_relaxation": {"source": "a calculated one from the Alexandria database", "space_group": "P-3", "cell": {"a": 5.32, "c": 7.212}, "sites": [["Ba", "1a", 0, 0, 0], ["V", "2d", "1/3", "2/3", 0.2839], ["Si", "1b", 0, 0, 0.5], ["O", "2d", "1/3", "2/3", 0.05], ["O", "6g", 0.1046, 0.3052, 0.3518]]}}, "values": {"formation_energy_eV_per_atom": -2.852, "energy_above_hull_meV_per_atom": 36, "cohesive_energy_eV_per_atom": 6.08, "band_gap_eV": 3.67, "gap_is_direct": false, "least_direct_gap_eV": 3.76, "density_g_per_cm3": 3.96, "volume_Å3_per_atom": 13.82, "magnetic_order": "none", "dimensions_of_bonding": 3, "is_polar": false, "nearest_neighbours_Å": {"V–O": 1.65, "Si–O": 1.77, "Ba–O": 2.89}, "neighbours": {"Ba": "12 O (6 at 2.89 and 6 at 3.02 Å) [distorted BaO₁₂ cuboctahedron]", "V": "4 O (1 at 1.65 and 3 at 1.72 Å) [VO₄ tetrahedron, angles 106 to 113°]", "Si": "6 O at 1.77 Å [SiO₆ octahedron]", "O1": "1 V at 1.65 Å and 3 Ba at 3.02 Å", "O2": "1 V at 1.72 Å, 1 Si at 1.77 Å (V–O–Si 148°) and 1 Ba at 2.89 Å"}, "shortest_distances_of_other_pairs_Å": {"V–Si": 3.36, "Ba–Si": 3.57, "Ba–V": 3.62}, "lowest_mixture_of_other_formulas": [{"formula": "BaV2O6", "space_group": "C222", "share_of_atoms": 0.75, "formation_energy_eV_per_atom": -2.843, "structure_is_from": "the Materials Project"}, {"formula": "SiO2", "space_group": "P3_221", "share_of_atoms": 0.25, "formation_energy_eV_per_atom": -3.021, "structure_is_from": "the Materials Project"}], "energy_above_that_mixture_meV_per_atom": 36}, "notes_on_the_results": {"notes": ["Through its 12 O, Ba shares faces with 2 Si, and edges with 6 Ba and 6 V. Through its 4 O, V shares edges with 3 Ba, and corners with 3 Si. Through its 6 O, Si shares faces with 2 Ba, and corners with 6 V.", "No moments survive from a start with parallel spins.", "The band gap is indirect, from A to a point near k = (0.66, −0.34, 0.11). The least direct gap lies at M. Here k is in the reciprocal axes of the conventional cell."]}, "run_times": {"relaxation_and_ground_state": ["The learned potential PET-OMat, first guess at the structure, which DFT may not use (12 atoms): 9 s on 4 vCPUs (AMD EPYC).", "r²SCAN single point, 2 runs (12 atoms): 10 s (72 k-points, spin-polarised) and 14 s (294 k-points) on 4 vCPUs (AMD EPYC).", "r²SCAN relaxation (12 atoms, 72 k-points, 8 steps): 15 s on 4 vCPUs (AMD EPYC).", "r²SCAN single point with band energies, 3 runs (12 atoms, 72 k-points): from 10 s (bands at 35 k-points) to 13 s (bands at 69 k-points) on 4 vCPUs (AMD EPYC), summing to 33 s.", "Together these used 5.4 vCPU-minutes."]}}